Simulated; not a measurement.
{"formula": "Hf3Te2", "space_group": "I4/mmm", "property": "lattice thermal conductivity", "of": {"temperature_K": 300}, "method": {"name": "the phonons' Boltzmann equation with three-phonon, four-phonon and isotope scattering but none by electrons, and wave-like tunnelling between branches, on forces from r²SCAN+rVV10", "program": "The DFT code, phono3py 4.13 and FourPhonon 1.3, with our own scripts for the force constants", "known_error": "In our test on six metals, against the lattice's part in published calculations that have the electrons' scattering, three came within 15% and three were about 2 to 4 times too high, and four carbides and nitrides that we checked for their high values were 4 to 9 times too high."}, "notes": ["The conductivity is a mean over directions, for the perfect lattice as it is at 0 K, whether or not that survives to this temperature.", "The force constants were fitted to the forces in 102 randomly displaced supercells, without the long-range forces of Born charges, which need a gap.", "Across weak bonds the value is the least sure: in three layered crystals, other random supercells moved it by 11 to 24%, and the ratio of the best direction to the worst by up to 37%.", "The strongest bonds set the cubic forces' share, which says little of a loosely held atom.", "The carriers' medians are weighted by the heat that each mode carries, and that of the free path needn't be the product of the other two. These medians follow whichever modes still carry the heat, so more scattering can raise them.", "The carriers' speed along a direction is only its part that way, and the figures that name no direction are of the mean.", "Branches are counted from the lowest at each wavevector.", "The phonons' mesh has 2,166 wavevectors, and a listed mode's share of the heat is that of all its equivalent wavevectors together. The modes nearest Γ also stand for the longer waves that the mesh misses, so their shares, and those of the lowest frequencies, depend on the mesh.", "Tunnelling between branches is in the conductivity, and is left out of the shares of the heat and of the medians. Tunnelling isn't calculated again for any figure in grains, with one isotope or without four-phonon scattering.", "The grains' walls are taken to scatter every phonon.", "The heat capacity and the diffusivity too are the vibrations' alone.", "The supercells' electrons are smeared by 0.2 eV, which weakens any anomaly that comes from the Fermi surface.", "Wavevectors q are in the reciprocal axes of the conventional cell.", "The values leave out spin–orbit coupling."], "caution": "Some of these results are doubtful; see the notes after them.", "structure": {"cell": {"a": 3.683, "c": 18.253}, "sites": [["Hf", "2a", 0, 0, 0], ["Hf", "4e", 0, 0, 0.4064], ["Te", "4e", 0, 0, 0.1657]], "relaxed_in": "r²SCAN+rVV10", "starting_structure": "a calculated one from the Materials Project"}, "values": {"conductivity_W_per_m_K": 8.1, "conductivity_by_axis_W_per_m_K": {"a": 12, "b": 12, "c": 1.3}, "isotopically_pure_conductivity_W_per_m_K": 8.3, "conductivity_in_100_nm_grains_W_per_m_K": 5.0, "lattice_thermal_diffusivity_mm2_per_s": 5.0, "isochoric_heat_capacity_MJ_per_m3_K": 1.62, "heat_carriers": {"median_free_path_nm": 39, "median_speed_km_per_s": 1.9, "median_lifetime_ps": 17, "percent_of_heat_capacity_that_carries_half_the_heat": 2.9}, "heat_carriers_along_the_best_direction": {"median_speed_km_per_s": 1.7, "median_lifetime_ps": 16, "percent_of_heat_capacity_that_carries_half_the_heat": 2.0}, "heat_carriers_along_the_worst_direction": {"median_speed_km_per_s": 1.1, "median_lifetime_ps": 230, "percent_of_heat_capacity_that_carries_half_the_heat": 0.06}, "frequency_below_which_heat_is_carried_cm-1": {"50%": 49, "90%": 118}, "percent_of_heat_by_frequency_cm-1": {"0 to 20": 18, "20 to 40": 26, "40 to 60": 15, "60 to 80": 12, "80 to 100": 13, "100 to 120": 6, "120 to 140": 3, "140 to 160": 4, "over 160": 2}, "percent_of_heat_by_branch": {"1": 21, "2": 27, "3": 23, "4": 4, "5": 7, "6": 6, "7 to 15": 12}, "modes_that_carry_the_most_heat": [{"branch": 3, "at": "q = (1/19, 0, 0)", "equivalent_wavevectors": 4, "frequency_cm-1": 18, "speed_km_per_s": 3.7, "lifetime_ps": 210, "percent_of_heat": 3.6}, {"branch": 3, "at": "q = (1/19, 0, 1/3)", "equivalent_wavevectors": 8, "frequency_cm-1": 21, "speed_km_per_s": 3.2, "lifetime_ps": 130, "percent_of_heat": 3.5}, {"branch": 2, "at": "q = (1/19, 1/19, 0)", "equivalent_wavevectors": 4, "frequency_cm-1": 12, "speed_km_per_s": 1.8, "lifetime_ps": 500, "percent_of_heat": 1.9}, {"branch": 2, "at": "q = (1/19, 0, 1/3)", "equivalent_wavevectors": 8, "frequency_cm-1": 16, "speed_km_per_s": 2.6, "lifetime_ps": 90, "percent_of_heat": 1.6}, {"branch": 2, "at": "q = (2/19, 1/19, 1/3)", "equivalent_wavevectors": 16, "frequency_cm-1": 25, "speed_km_per_s": 2.6, "lifetime_ps": 58, "percent_of_heat": 1.5}, {"branch": 1, "at": "q = (1/19, 1/19, 1/3)", "equivalent_wavevectors": 8, "frequency_cm-1": 15, "speed_km_per_s": 1.7, "lifetime_ps": 240, "percent_of_heat": 1.5}, {"branch": 1, "at": "q = (1/19, 0, 0)", "equivalent_wavevectors": 4, "frequency_cm-1": 8, "speed_km_per_s": 1.8, "lifetime_ps": 360, "percent_of_heat": 1.5}, {"branch": 1, "at": "q = (1/19, 0, 1/3)", "equivalent_wavevectors": 8, "frequency_cm-1": 13, "speed_km_per_s": 1.6, "lifetime_ps": 240, "percent_of_heat": 1.4}], "heat_capacity_weighted_anharmonic_linewidth_percent_of_frequency": 0.62, "cubic_forces_at_classical_thermal_displacements_percent_of_harmonic": 15, "four_phonon_percent_of_heat_carrying_phonons_scattering": 4, "tunnelling_percent_of_conductivity": 1}, "ground_state": {"method": "r²SCAN+rVV10", "program": "dft", "energy_above_hull_meV_per_atom": 0, "magnetic_order": "none"}, "notes_on_the_results": {"notes": ["Its phonons live so long that scattering by electrons, which is left out, may well dominate. So the conductivity may be several times too high, and fall too fast with temperature.", "In r²SCAN+rVV10 the crystal has no gap, or one of under 0.1 eV. Heat that electrons carry, which is most of a good metal's, is left out, and so is their scattering of phonons. In our test, InAs, InSb and black phosphorus, whose calculated gaps are under 0.1 eV, came within 13% of their measured conductivities. Cu, TiC and θ-TaN came within 15% of the lattice's part in published calculations that have that scattering, but W was 4 times as high. Al was about 2 to 3.5 times as high as published even without it.", "The conductivity would be 5% higher without four-phonon scattering, and 1% lower in the relaxation-time approximation.", "Our own correction for the longest sound waves, which phono3py's mesh samples poorly, gives 8% of the conductivity.", "A separate calculation of its harmonic spectrum, by frozen waves, found no imaginary mode at its own wavevectors."]}, "run_times": {"this_property": ["Drawing of randomly displaced supercells: 1 s on 4 vCPUs (Intel Xeon).", "r²SCAN+rVV10 single point, 106 runs: from 22 s (20 atoms, 36 k-points) to 5.4 min (30 atoms, 80 k-points) on 16 vCPUs, summing to 1.8 h.", "phono3py and FourPhonon, phonon Boltzmann transport with three-phonon scattering and randomly sampled four-phonon processes, after a fit of force constants to given forces (5 atoms, 2,166 three-phonon q-points): 4.7 min on 16 vCPUs (AMD EPYC).", "Together these used 30 vCPU-hours."]}}